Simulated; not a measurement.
{"formula": "KTaF6", "space_group": "P4_2/mcm", "property": "spin–orbit splittings at the band edges", "method": {"name": "r²SCAN with spin–orbit coupling", "program": "dft", "known_error": "In our tests on 11 semiconductors with no atom heavier than tellurium, r²SCAN's split-off energies were typically 5% under the measured ones (in Carrier and Wei, arXiv:cond-mat/0403409), while its gaps are usually too narrow, and its spin splittings have had only one test against measurement (Sakano et al., arXiv:1205.3005)."}, "notes": ["The bands, and so the gap, were made self-consistent with spin–orbit coupling, with no atom moved.", "The crystal has an inversion, which with time reversal keeps every level twofold, so no band's spins are split.", "The remaining notes are on the crystal's structure and ground state.", "The gap of a halide in r²SCAN is typically 25 to 35% too narrow, by our tests.", "With spin–orbit coupling a gap in r²SCAN is usually too narrow, so it needn't be nearer the real one than the gap without."], "values": {"r²SCAN_gap_without_the_coupling_eV": 7.1, "r²SCAN_gap_with_the_coupling_eV": 6.96, "valence_top_at": "Γ", "conduction_bottom_at": "M", "valence_spin_splitting_meV": 0, "valence_spin_splitting_coefficient_α_eV_Å": 0, "conduction_spin_splitting_meV": 0, "conduction_spin_splitting_coefficient_α_eV_Å": 0}, "structure": {"cell": {"a": 5.265, "c": 9.669}, "sites": [["K", "2b", 0, 0, 0.25], ["Ta", "2c", 0.5, 0.5, 0], ["F", "4i", 0.2428, 0.2428, 0], ["F", "8o", 0.3179, 0.3179, 0.3618]], "relaxed_in": "r²SCAN", "starting_structure": "a calculated one from the Materials Project"}, "ground_state": {"method": "r²SCAN", "program": "dft", "energy_above_hull_meV_per_atom": 0, "magnetic_order": "none"}, "notes_on_the_results": {"notes": ["Without the coupling, neither edge is a threefold level that lies clear of the other bands, so no split-off energy is given."]}, "run_times": {"this_property": ["r²SCAN+SOC single point with band energies (16 atoms, 36 k-points, with a search for the band edges over many further k-points): 4 s on 16 vCPUs (AMD EPYC)."]}}